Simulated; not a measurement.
{"formula": "Zr2NiIr2CuAl2", "space_group": "P-4m2", "property": "Bader charges", "method": {"name": "r²SCAN, with Bader's analysis of the density", "program": "our DFT code", "known_error": "In our tests on over 100 crystals, our DFT code's and VASP's mean charges of an element differed by 0.01 e in the median, and by about 0.3 e at most, in perchlorates, where our DFT code's match a calculation with all the electrons."}, "notes": ["A Bader charge is not an oxidation state: in a salt it's usually smaller, and in an alloy it also counts how the atoms share the space.", "Our own script averages the atoms' charges, and gives any maximum of the density on a bond between two like atoms of a non-metal or metalloid to those atoms.", "Electrons between the atoms, as in an electride, count as an atom's unless the density has a maximum there.", "The values leave out spin–orbit coupling."], "caution": "The crystal's structure or ground state is in some doubt; see the notes after the results.", "values": {"mean_charges_e": {"Zr": 1.67, "Ni": -0.6, "Ir": -2.74, "Cu": -0.53, "Al": 1.63}, "mean_basin_volumes_Å3": {"Zr": 12.3, "Ni": 14.8, "Ir": 26.8, "Cu": 14.6, "Al": 7.6}}, "structure": {"cell": {"a": 4.426, "c": 6.272}, "sites": [["Zr", "2g", 0, 0.5, 0.2487], ["Ni", "1a", 0, 0, 0], ["Ir", "1b", 0.5, 0.5, 0], ["Ir", "1d", 0, 0, 0.5], ["Cu", "1c", 0.5, 0.5, 0.5], ["Al", "2g", 0, 0.5, 0.7509]], "relaxed_in": "r²SCAN", "starting_structure": "a calculated one from the Open Quantum Materials Database"}, "ground_state": {"method": "r²SCAN", "program": "our DFT code", "energy_above_hull_meV_per_atom": 48, "magnetic_order": "antiferromagnetic"}, "notes_on_the_results": {"notes": ["The remaining notes are on the crystal's structure and ground state.", "Only some starts reach its moments, and DFT often gives such a metal moments that the real one lacks, so this one's may not be real."]}, "run_times": {"this_property": ["Our DFT code, r²SCAN single point with Bader charges (16 atoms, 384 k-points, spin-polarised): 81 s on 16 vCPUs (AMD EPYC)."]}}